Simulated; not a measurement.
{"formula": "BaMg2OsH8", "space_group": "P4_2/mmc", "property": "band gap under pressure", "method": {"name": "r²SCAN, from cells of slightly less and more volume with the shape and atoms relaxed, at 0 K", "program": "dft", "known_error": "In our tests of r²SCAN on nine mostly stiff crystals without moments, the gap's dE/d ln V was on average 1.0 eV from the measured one and its dE/dP 7 meV per GPa, though a soft crystal's error per GPa can be many times that."}, "notes": ["The slopes leave out spin–orbit coupling, which can change them.", "The remaining notes are on the crystal's structure and ground state.", "The gap in r²SCAN is typically 20 to 30% too narrow, by our tests."], "caution": "Some of these results are doubtful; see the notes after them.", "structure": {"cell": {"a": 4.964, "c": 10.809}, "sites": [["Ba", "2c", 0, 0.5, 0], ["Mg", "4i", 0, 0.5, 0.3604], ["Os", "2e", 0, 0, 0.25], ["H", "4g", 0, 0, 0.0936], ["H", "4k", 0.2498, 0.5, 0.5], ["H", "8n", 0.2436, 0.2436, 0.25]], "relaxed_in": "r²SCAN", "starting_structure": "a measured one from the Crystallography Open Database"}, "values": {"gap_slope_with_pressure_meV_per_GPa": 23.2, "gap_slope_with_log_volume_eV": -1.32, "least_direct_gap_slope_with_log_volume_eV": -1.33, "hydrostatic_bulk_modulus_GPa": 56.7}, "ground_state": {"method": "r²SCAN", "program": "dft", "energy_above_hull_meV_per_atom": 0, "band_gap_eV": 2.52, "band_gap_with_spin_orbit_eV": 2.42, "magnetic_order": "none"}, "notes_on_the_results": {"notes": ["With 2% less and more volume (steps of 0.02 in ln V), and the shape and atoms relaxed, the pressure changes by +1.18 and −1.09 GPa, which is a bulk modulus of 56.7 GPa. Each 1% of volume changes a by 0.33% and c by 0.34%.", "The r²SCAN gap changes by +26 meV when squeezed and by −27 meV when stretched, so dE/d ln V is −1.32 eV and dE/dP is 23.2 meV per GPa.", "The least direct gap changes by +26 meV when squeezed and by −27 meV when stretched, so its dE/d ln V is −1.33 eV and its dE/dP is 23.4 meV per GPa.", "Its elastic constants didn't settle whether the structure is mechanically stable, and these results are for it with its symmetry kept."]}, "run_times": {"this_property": ["r²SCAN relaxation in a fixed cell, 5 runs (24 atoms, 144 k-points): from 9 s (1 step) to 15 s (4 steps) on 16 vCPUs (AMD EPYC), summing to 58 s.", "r²SCAN single point with band energies, 3 runs (24 atoms, 75 k-points): from 10 s to 12 s (both of those: bands at 16 k-points) on 4 vCPUs (AMD EPYC), summing to 33 s.", "Together these used 18 vCPU-minutes."]}}